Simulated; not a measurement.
{"formula": "LiInThBr6", "space_group": "P-31c", "property": "band gap under pressure", "method": {"name": "r²SCAN+rVV10, from cells of slightly less and more volume with the shape and atoms relaxed, at 0 K", "program": "dft", "known_error": "In our tests of r²SCAN on nine mostly stiff crystals without moments, the gap's dE/d ln V was on average 1.0 eV from the measured one and its dE/dP 7 meV per GPa, though a soft crystal's error per GPa can be many times that."}, "notes": ["The slopes leave out spin–orbit coupling, which can change them.", "The remaining notes are on the crystal's structure and ground state.", "The gap of a halide in r²SCAN+rVV10 is typically 25 to 35% too narrow, by our tests.", "With spin–orbit coupling a gap in r²SCAN+rVV10 is usually too narrow, so it needn't be nearer the real one than the gap without."], "structure": {"cell": {"a": 7.188, "c": 13.838}, "sites": [["Li", "2c", "1/3", "2/3", 0.25], ["In", "2b", 0, 0, 0], ["Th", "2d", "2/3", "1/3", 0.25], ["Br", "12i", 0.01, 0.3734, 0.1327]], "relaxed_in": "r²SCAN+rVV10", "starting_structure": "a calculated one from the Alexandria database"}, "values": {"gap_slope_with_pressure_meV_per_GPa": -315, "gap_slope_with_log_volume_eV": 4.81, "least_direct_gap_slope_with_log_volume_eV": 4.81, "hydrostatic_bulk_modulus_GPa": 15.2}, "ground_state": {"method": "r²SCAN+rVV10", "program": "dft", "energy_above_hull_meV_per_atom": 41, "band_gap_eV": 2.94, "band_gap_with_spin_orbit_eV": 2.82, "magnetic_order": "none"}, "notes_on_the_results": {"notes": ["With 2% less and more volume (steps of 0.02 in ln V), and the shape and atoms relaxed, the pressure changes by +0.32 and −0.29 GPa, which is a bulk modulus of 15.2 GPa. Each 1% of volume changes a by 0.15% and c by 0.69%.", "The r²SCAN+rVV10 gap changes by −95 meV when squeezed and by +97 meV when stretched, so dE/d ln V is 4.81 eV and dE/dP is −315.3 meV per GPa.", "The gap stays direct, so the least direct gap has nearly the same slope."]}, "run_times": {"this_property": ["r²SCAN+rVV10 relaxation in a fixed cell, 5 runs (18 atoms, 75 k-points): from 6 s (1 step) to 25 s (4 steps) on 16 vCPUs (Intel Xeon), summing to 68 s.", "r²SCAN+rVV10 single point with band energies, 3 runs (18 atoms, 32 k-points): from 6 s (bands at 8 k-points) to 27 s (bands at 18 k-points) on 16 vCPUs (Intel Xeon), summing to 45 s.", "Together these used 30 vCPU-minutes."]}}